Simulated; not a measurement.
{"formula": "Al2SiTe", "space_group": "I-42d", "property": "quasiparticle band gap", "method": {"name": "G₀W₀ from r²SCAN, without phonons or spin–orbit coupling, but for the values that name the coupling", "program": "dft", "known_error": "In our tests on 16 semiconductors with heavy atoms, none an oxide, G₀W₀ from r²SCAN missed the measured band gap by 0.2 eV on average without spin–orbit coupling, and by 0.13 with it."}, "notes": ["Those differ slightly, which adds to the error of any difference between the runs, and can by itself fail a check.", "For the gap with spin–orbit coupling, each band edge is moved as the coupling moves it in r²SCAN.", "The DFT code gives the quasiparticle levels, and our own scripts extrapolate them in plane waves and k-points and interpolate them onto a denser mesh of k-points.", "Coordinates of k are in the reciprocal axes of the conventional cell."], "values": {"band_gap_eV": 1.82, "gap_type": "direct, or nearly so", "valence_top_at": "Γ", "conduction_bottom_at": "Γ", "least_direct_gap_eV": 1.82, "numerical_error_eV": 0.06, "quasiparticle_weight_at_valence_top": 0.76, "quasiparticle_weight_at_conduction_bottom": 0.78, "gap_between_the_same_states_in_r²SCAN_eV": 1.28, "gap_between_the_same_states_with_bare_exchange_eV": 6.1, "band_gap_with_spin_orbit_eV": 1.71, "least_direct_gap_with_spin_orbit_eV": 1.71}, "structure": {"cell": {"a": 5.941, "c": 11.883}, "sites": [["Al", "8d", 0.2047, 0.25, 0.125], ["Si", "4a", 0, 0, 0], ["Te", "4b", 0, 0, 0.5]], "relaxed_in": "r²SCAN+rVV10", "starting_structure": "a calculated one from the Alexandria database"}, "ground_state": {"method": "r²SCAN+rVV10", "program": "dft", "energy_above_hull_meV_per_atom": 41, "band_gap_eV": 1.23, "band_gap_with_spin_orbit_eV": 1.11, "magnetic_order": "none"}, "notes_on_the_results": {"notes": ["G₀W₀ starts from r²SCAN without rVV10, whose gap on this structure is 1.27 eV.", "Other k-points, in another valley or along a flat band, lie so near an edge in energy that whether the gap is direct is too close to tell. Taken at face value, the valence band is 0.04 eV lower at a point near k = (0.2, 0.2, 0) than at Γ, and the conduction band is about as high at the zone-boundary point k = (0, 0, 1) as at Γ.", "On 75 k-points, with the screening and the empty bands cut off at 100 eV, G₀W₀'s gap is an unconverged 1.65 eV. Extrapolating the mesh, from 32 and 75 points, changes that by +0.01 eV. Extrapolating the basis, by runs with harder PAW files and cutoffs of up to 260 eV on a coarser mesh, and by a remainder that is fitted to higher cutoffs in small cells, changes it by +0.16 eV. The numerical error is about ±0.06 eV, mostly from the basis."]}, "run_times": {"this_property": ["G₀W₀@r²SCAN quasiparticle energies with their ground state, 2 runs (8 atoms, 502 bands, 100 eV screening cutoff): 9 s (4 k-points) and 40 s (32 k-points) on 4 vCPUs (Intel Xeon).", "G₀W₀@r²SCAN quasiparticle energies with their ground state (8 atoms, 75 k-points, 502 bands, 100 eV screening cutoff): 19 s on 16 vCPUs (AMD EPYC).", "G₀W₀@r²SCAN quasiparticle energies with their ground state, 2 runs (8 atoms, 4 k-points): 80 s (554 bands, 105 eV screening cutoff) and 3.5 min (1,051 bands, 165 eV screening cutoff) on 4 vCPUs (Intel Xeon).", "G₀W₀@r²SCAN quasiparticle energies with their ground state (8 atoms, 4 k-points, 2,039 bands, 260 eV screening cutoff): 4.1 min on 16 vCPUs (AMD EPYC).", "r²SCAN+rVV10 single point with band energies, 2 runs (8 atoms, 75 k-points): 4 s (bands at 1 k-point) and 9 s (bands at 16 k-points) on 4 vCPUs.", "r²SCAN single point, 2 runs (8 atoms): 4 s (75 k-points) and 9 s (200 k-points) on 4 vCPUs.", "r²SCAN single point with band energies, 4 runs (8 atoms, 75 k-points): from 5 s (bands at 6 k-points) to 8 s (bands at 22 k-points) on 4 vCPUs, summing to 26 s.", "r²SCAN+SOC single point with band energies (8 atoms, 75 k-points, with a search for the band edges over many further k-points): 28 s on 4 vCPUs (Intel Xeon 6975P-C).", "Together these used 99 vCPU-minutes."]}}